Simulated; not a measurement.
{"compound": "W(C5H12N2S)(CO)5", "formula": "C10H12N2O5SW", "g_per_mol": 456.1, "ligands_with_charges_guessed_from_their_bond_lengths": {"C5H12N2S": "CN(C)C(=S)N(C)C, bound by 1 S", "CO": "[C-]#[O+], bound by 1 C"}, "crystal": "The start is a measured structure (at 98 K, Shupp et al., 2014, doi:10.1021/om500567y; COD 4084331). As it's used here, it's in P2_1/c and is made of molecules, with 4 C10H12N2O5SW in a primitive cell.", "method": "Plane-wave PAW DFT in VASP 6.6.1, at 520 eV, without spin–orbit coupling. rev-vdW-DF2 relaxed the crystal, with its cell and in its starting symmetry unless a mode at Γ proved clearly unstable, and the free molecule. r²SCAN-D4, r²SCAN+rVV10 and, in all but the dearest crystals, PBE0-D4 are single points on those structures. The compound is taken to stay this crystal and to evaporate whole: melting, other crystal forms, the loss of a ligand and decomposition weren't calculated, so a value doesn't show that it can be sublimed. Each molecule is in a cube that keeps it over 9 Å from its images, with a dipole correction. The crystal's k-mesh is 2×2×1 for its energies, in a primitive cell of 9.7×10.6×14.4 Å, and repeats over at least 10.5 Å for its relaxation. PBE0's exact exchange is cut off at 7 Å in both phases. No larger or smaller molecule was tried in the vapour. Every method shares rev-vdW-DF2's harmonic vibrations. The crystal has no thermal expansion or disorder, which overstates the entropy of sublimation and the pressure. The gas is ideal, with one conformer and any mirror image. Above its melting point the real pressure is the liquid's, which is lower. The vibrations come from finite differences, of 0.015 Å in the gas and 0.015 Å in the crystal, in a cell of 248 atoms at one k-point, with Phonopy and no dipole–dipole correction. Imaginary modes count as real, and none as under 8 cm⁻¹. By our own approximation, each group that can turn has a weak further spring, so that its entropy tends to a free rotor's and doesn't grow without limit.", "known_errors": ["In a check against measurements, rev-vdW-DF2 met our marks for enthalpies and temperatures, but missed our mark for changes between like compounds. They're mostly halides, carbonyls, cyclopentadienyls and β-diketonates, with no amide or alkoxide. Some vibrations, single points and gases' shapes were redone after its first scores.", "On 69 measured crystals the enthalpy's mean error was 13% in rev-vdW-DF2, 13% in r²SCAN-D4, 19% in r²SCAN+rVV10 and 11% in PBE0-D4, with biases of +8%, +3%, +17% and +3%. Part of that is the measurements', as two of one compound differ by 13% on average, in the 39 that have several. In rev-vdW-DF2 the change between 92 like pairs was off by 14 kJ/mol (81% of its mean size), with the right sign in 40 of the 53 changes of 10 kJ/mol or more.", "On 29, the kelvins at which a measured pressure is reached were off by 8%, 12%, 8% and 12%, in that order of methods, and the pressures by a mean 1.0, 1.6, 1.0 and 1.7 powers of ten. For the 16 metal-organics, hypothetical packings included, log10 of the calculated pressure over the measured one averaged +1.2, +1.9, +0.1 and +2.4, and 9 M(acac)3's entropies of sublimation were 12 to 20% too high, which r²SCAN+rVV10's high enthalpies offset.", "Hypothetical packings were off by 24% in 25 enthalpies and 15% in 6 temperatures, in rev-vdW-DF2. The worst temperature, ZrBr4's, was off by -44%.", "A second DFT program, our DFT code, repeated 44 early crystals' static energies on the same structures. It differed by a mean 1.5% in r²SCAN+rVV10, but was always lower in rev-vdW-DF2: by 4 to 7% for compounds with carbon, and by up to 18% for halides.", "In small crystals, 680 eV (six tested) or finer grids (five) moved the static energies by 0.6% at most. Another 3 Å on the least vacuum and the mesh's least repeat (eleven) moved them by up to 0.3%, or 2% in SbI3. A larger cell for the vibrations moved six crystals' entropies by up to 1.6%, and their lowest optical modes by up to 7%, but in 39 whose first cell had forces of over 0.04 eV/Å it moved the entropy by up to 6%, and in 17 of those a low mode by 10 to 58%. ", "For a random 30 early molecules of over 35 atoms, a longer search of the gas's shapes, from another seed, gained at most 0.6 kJ/mol (0.3% of the static energy). "], "spin": {"net_unpaired_electrons": "0", "about": "No other spin of the crystal's own molecule was calculated."}, "sublimation": [{"change": "W(C5H12N2S)(CO)5, crystal → W(C5H12N2S)(CO)5, gas", "static_energy_kJ_per_mol": {"rev-vdW-DF2": 134.1, "r²SCAN-D4": 128.2, "r²SCAN+rVV10": 144.2, "PBE0-D4": 125.8, "range": "18.4 kJ/mol, 14% of their mean size"}, "enthalpy_at_298_K_kJ_per_mol": {"rev-vdW-DF2": 128.6, "r²SCAN-D4": 122.8, "r²SCAN+rVV10": 138.7, "PBE0-D4": 120.3, "range": "18.4 kJ/mol, 14% of their mean size"}, "entropy_at_298_K_and_1_bar_J_per_mol_K": 258, "zero_point_change_kJ_per_mol": -5.3}], "vapour_pressure_over_the_crystal": {"°C": [25, 100, 150, 200], "log10_Pa": {"r²SCAN-D4": [-3.0, 1.3, 3.3, 4.9], "r²SCAN+rVV10": [-5.8, -1.0, 1.3, 3.1], "PBE0-D4": [1.6, 3.6, 5.1]}, "K_at_which_it_is_133_Pa_(1_Torr)": {"rev-vdW-DF2": 412, "r²SCAN-D4": 393, "r²SCAN+rVV10": 445, "PBE0-D4": 385, "range": "60 K, 15% of their mean size"}}, "parts_of_the_first_static_energy_kJ_per_mol": {"parting_the_rigid_molecules_in_rev-vdW-DF2": 139.8, "their_relaxing_in_the_gas_in_rev-vdW-DF2": -5.7, "the_D4_term_of_r²SCAN-D4": 67.7, "the_D4_term_of_PBE0-D4": 117.5}, "in_rev-vdW-DF2": {"mean_bonds_Å": {"measured": {"W–C": 2.038, "W–S": 2.582}, "relaxed_crystal": {"W–C": 2.029, "W–S": 2.588}, "gas": {"W–C": 2.03, "W–S": 2.593}}, "crystal": {"density_g_per_cm3": 2.162, "short_contacts_between_molecules_Å": {"O···H": 2.43, "C···H": 2.8, "O···C": 3.12, "W···O": 4.14}, "lowest_optical_modes_at_Γ_cm-1": "21 22 26 27 28 35 35 38 39 39 41 41", "space_group": "P2_1/c", "hall_symbol": "-P 2ybc", "cell_Å_and_degrees": [9.727, 10.615, 14.354, 90.0, 109.016, 90.0], "fractional_sites": "W 0.3010 0.8080 0.5635; S 0.0768 0.6668 0.4826; O 0.5915 0.9651 0.6370; O 0.1837 0.9166 0.7323; O 0.5019 0.5939 0.6995; O 0.4030 0.7320 0.3806; O 0.1176 0.0362 0.4361; N 0.8113 0.6765 0.4969; N 0.9958 0.6487 0.6459; C 0.4802 0.9107 0.6103; C 0.2277 0.8731 0.6730; C 0.4226 0.6680 0.6500; C 0.3644 0.7562 0.4474; C 0.1849 0.9525 0.4811; C 0.9551 0.6652 0.5472; C 0.7018 0.6110 0.5285; C 0.7555 0.7428 0.4029; C 0.1234 0.5753 0.7004; C 0.9170 0.7057 0.7065; H 0.7535 0.5370 0.5817; H 0.6423 0.6761 0.5615; H 0.6231 0.5674 0.4631; H 0.8421 0.8005 0.3917; H 0.6642 0.8034 0.4041; H 0.7150 0.6758 0.3411; H 0.1674 0.5278 0.6485; H 0.0902 0.5042 0.7449; H 0.2079 0.6354 0.7502; H 0.8448 0.7802 0.6649; H 0.9975 0.7484 0.7717; H 0.8539 0.6352 0.7318"}, "gas": {"W(C5H12N2S)(CO)5": {"search": "The learned potential OrbMol-v2 relaxed 48 shaken starts, with any groups turned, and no other isomer tried. DFT relaxed the shape that it has in the crystal's start, and the potential's lowest. The first ended lower, by 6.8 kJ/mol.", "ligand_atoms_at_bonding_distance": "W has 5 C and 1 S", "dipole_D": 10.88, "symmetry_within_0.3_Å": {"symmetry_number": 1, "is_chiral": true}, "lowest_modes_cm-1": "22 31 42 52 61 62 73 75 77 80 85 96", "structure_Å": "W -0.351 0.626 -0.631; S 1.589 -0.080 0.938; O -2.476 1.523 -2.783; O -2.182 -1.917 0.018; O -1.918 2.390 1.541; O 1.427 3.196 -1.370; O 1.166 -1.122 -2.853; N 2.190 -2.498 1.850; N 0.104 -1.724 2.505; C -1.685 1.193 -1.986; C -1.503 -0.992 -0.204; C -1.331 1.739 0.772; C 0.797 2.259 -1.091; C 0.622 -0.482 -2.047; C 1.251 -1.511 1.807; C 2.441 -3.272 3.064; C 3.223 -2.623 0.827; C -0.689 -0.632 3.052; C -0.485 -3.052 2.660; H 1.845 -2.876 3.894; H 2.210 -4.341 2.928; H 3.508 -3.179 3.326; H 2.860 -2.216 -0.123; H 3.463 -3.691 0.706; H 4.142 -2.084 1.114; H -0.122 0.303 2.989; H -0.917 -0.855 4.109; H -1.640 -0.516 2.509; H 0.013 -3.763 1.991; H -1.547 -2.996 2.377; H -0.417 -3.418 3.699"}}}, "run_times": ["r²SCAN single point on a molecule, to choose its spin, in VASP (31 atoms): 59 s on 16 vCPUs (Intel Xeon).", "rev-vdW-DF2 relaxation of a crystal and its cell in VASP (124 atoms): 2,199 s on 16 vCPUs (AMD EPYC).", "rev-vdW-DF2 force constants of a crystal by finite differences in VASP, 11 runs (248 atoms): 1,808 to 4,331 s each on 32 vCPUs (AMD EPYC, Intel Xeon).", "phonons and free energies from the force constants, in Phonopy (124 atoms): 3 s on 4 vCPUs (AMD EPYC).", "single points on a crystal, up to r²SCAN+rVV10, in VASP (124 atoms): 420 s on 16 vCPUs (AMD EPYC).", "single points on a crystal, up to PBE0, in VASP (124 atoms): 3,226 s on 16 vCPUs (AMD EPYC).", "rev-vdW-DF2 single point on a molecule in its crystal's shape, in VASP (31 atoms): 125 s on 16 vCPUs (Intel Xeon).", "a search of a molecule's shapes, with the learned potential OrbMol-v2 (31 atoms): 165 s on 8 vCPUs (AMD EPYC).", "rev-vdW-DF2 relaxation of a molecule in VASP, 2 runs (31 atoms): 1,322 to 1,623 s each on 16 vCPUs (AMD EPYC, Intel Xeon).", "rev-vdW-DF2 force constants of a molecule by finite differences in VASP, 4 runs (31 atoms): 2,031 to 4,781 s each on 16 vCPUs (AMD EPYC, Intel Xeon).", "single points on a molecule, up to r²SCAN+rVV10, in VASP (31 atoms): 446 s on 16 vCPUs (AMD EPYC).", "single points on a molecule, up to PBE0, in VASP (31 atoms): 672 s on 16 vCPUs (Intel Xeon)."]}